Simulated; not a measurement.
{"formula": "Sc2WFe3", "space_group": "P6_3/mmc", "property": "Bader charges", "method": {"name": "r²SCAN, with Bader's analysis of the density", "program": "our DFT code", "known_error": "In our tests on over 100 crystals, our DFT code's and VASP's mean charges of an element differed by 0.01 e in the median, and by about 0.3 e at most, in perchlorates, where our DFT code's match a calculation with all the electrons."}, "notes": ["A Bader charge is not an oxidation state: in a salt it's usually smaller, and in an alloy it also counts how the atoms share the space.", "Our own script averages the atoms' charges, and gives any maximum of the density on a bond between two like atoms of a non-metal or metalloid to those atoms.", "Electrons between the atoms, as in an electride, count as an atom's unless the density has a maximum there.", "The values leave out spin–orbit coupling.", "The remaining notes are on the crystal's structure and ground state.", "r²SCAN puts the magnetic metals Cr, Fe and Co too low in energy beside many of their compounds, so one that has been made can seem unstable, most of all where that element is among its competing phases.", "r²SCAN can give a metal moments that are too large, or that the real one lacks, and can choose the wrong order."], "structure": {"cell": {"a": 5.118, "c": 8.109}, "sites": [["Sc", "4f", "1/3", "2/3", 0.0611], ["W", "2a", 0, 0, 0], ["Fe", "6h", 0.8278, 0.6556, 0.25]], "relaxed_in": "r²SCAN", "starting_structure": "a calculated one from the Alexandria database"}, "values": {"mean_charges_e": {"Sc": 1.47, "W": -0.85, "Fe": -0.7}, "mean_basin_volumes_Å3": {"Sc": 10.9, "W": 21.7, "Fe": 16.1}}, "ground_state": {"method": "r²SCAN", "program": "our DFT code", "energy_above_hull_meV_per_atom": 102, "magnetic_order": "antiferromagnetic"}, "run_times": {"this_property": ["Our DFT code, r²SCAN single point with Bader charges (12 atoms, 600 k-points, spin-polarised): 52 s on 16 vCPUs (AMD EPYC)."]}}